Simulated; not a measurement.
{"formula": "Na3Sc2TiTe6", "space_group": "C2/m", "property": "magnetic ground state among collinear orders", "method": {"name": "r²SCAN+rVV10", "program": "dft", "known_error": "On insulators without a U in our tests, it told rightly whether a magnet has a net moment or is an antiferromagnet in 124 of 135, missed measured ordered moments by 0.4 μB on average, and gave an order to 9 of 22 that really have none. Its competing phases and elements may have used any of our builds. Put on one zero, their energies agreed within 0.13 meV per atom in nine of ten, but about one magnetic run in fifty ended in another state."}, "notes": ["The moments are spins alone, and a site's is that within a sphere whose radius is about 0.4 of its atom's shortest bond.", "The values with spin–orbit coupling rest on a further run, with no atom moved and the spins started along c. All the others leave it out.", "Without a U, the gap in r²SCAN+rVV10 of a compound with moments on an open d shell can be several times too narrow.", "With spin–orbit coupling a gap in r²SCAN+rVV10 is usually too narrow, so it needn't be nearer the real one than the gap without."], "caution": "Some of these results are doubtful; see the notes after them.", "structure": {"cell": {"a": 7.222, "b": 12.52, "c": 7.792, "beta": 107.95}, "sites": [["Na", "2a", 0, 0, 0], ["Na", "4g", 0, 0.3313, 0], ["Sc", "4h", 0, 0.1671, 0.5], ["Ti", "2d", 0, 0.5, 0.5], ["Te", "4i", 0.2471, 0, 0.7197], ["Te", "8j", 0.2373, 0.3367, 0.7208]], "relaxed_in": "r²SCAN+rVV10", "starting_structure": "a calculated one from the Alexandria database"}, "values": {"magnetic_order": "antiferromagnetic", "kind_of_order_is_decided_in_this_method": false, "net_moment_μB_per_formula_unit": 0.0, "site_moments_μB": {"Ti": [0.91, -0.91]}, "with_spin_orbit": {"sizes_of_spin_moments_μB": {"Ti": 0.91}}, "without_it_on_the_same_k_points": {"sizes_of_spin_moments_μB": {"Ti": 0.91}}, "list_of_orders": [{"order": "parallel spins", "energy_meV_per_magnetic_atom": 0}, {"order": "spins opposed in none of the Ti–Ti pairs at 7.21 Å, none at 7.23 Å and all at 7.79 Å", "energy_meV_per_magnetic_atom": 0.3}, {"order": "spins opposed in all of the Ti–Ti pairs at 7.21 Å, half at 7.23 Å and none at 7.79 Å", "energy_meV_per_magnetic_atom": 0.8}, {"order": "the ground state's order (spins opposed in all of the Ti–Ti pairs at 7.21 Å, half at 7.23 Å and all at 7.79 Å)", "energy_meV_per_magnetic_atom": 0.9}]}, "ground_state": {"method": "r²SCAN+rVV10", "program": "dft", "energy_above_hull_meV_per_atom": 9}, "notes_on_the_results": {"notes": ["By their coarse meshes of k-points, the list's energies can be several meV off.", "The magnetic order is undecided, since the lowest states are too close to rank with confidence. One of them has a net moment of 1.0 μB per formula unit, and the values are for another. Spins are opposed in 2/3 of the Ti–Ti pairs at 7.23 Å and in all at 7.79 Å. The spins form alternating (1 1 −1) layers, 5.5 Å apart. With its spins parallel, the net moment is 1.00 μB per formula unit, which counts the spin outside the spheres too. The spins lie 7.2 Å or more apart and hardly couple, so they would be paramagnetic at all but the lowest temperatures.", "This is the lowest state found from seven collinear starts. The list's distances and energies, per Ti, are from rougher runs with fewer k-points, on the structure relaxed from parallel spins. With the two compared states relaxed and with the full k-points, this state lies 0.5 meV per Ti below parallel spins. The gap depends on the order: in r²SCAN+rVV10 and on the same k-points, another state, with a net moment of 1.0 μB per formula unit, has a gap that is 0.11 eV narrower. The list leaves out further states, from +1.5 up.", "In its magnetic order, a distortion shifts atoms by up to 0.02 Å, which is averaged out in the structure that is given.", "The ground state's band edges weren't searched for again with spin–orbit coupling, so its gap with that may be too wide."]}}